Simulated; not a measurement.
{"formula": "GaAl3O6", "space_group": "R-3", "property": "band gap under pressure", "method": {"name": "r²SCAN, from cells of slightly less and more volume with the shape and atoms relaxed, at 0 K", "program": "dft", "known_error": "In our tests of r²SCAN on nine mostly stiff crystals without moments, the gap's dE/d ln V was on average 1.0 eV from the measured one and its dE/dP 7 meV per GPa, though a soft crystal's error per GPa can be many times that."}, "notes": ["The remaining notes are on the crystal's structure and ground state.", "The gap in r²SCAN is typically 20 to 30% too narrow, by our tests."], "structure": {"cell": {"a": 4.816, "c": 26.233}, "sites": [["Ga", "6c", 0, 0, 0.0722], ["Al", "6c", 0, 0, 0.1751], ["Al", "6c", 0, 0, 0.3246], ["Al", "6c", 0, 0, 0.4272], ["O", "18f", 0.0011, 0.3114, 0.1259], ["O", "18f", 0.0115, 0.7051, 0.3746]], "relaxed_in": "r²SCAN", "starting_structure": "an ordered model of a disordered alloy, made by putting other elements into a structure from the Materials Project or the Crystallography Open Database and relaxing it with the learned potential PET-OMat"}, "values": {"gap_slope_with_pressure_meV_per_GPa": 47.7, "gap_slope_with_log_volume_eV": -12.0, "least_direct_gap_slope_with_log_volume_eV": -12.0, "hydrostatic_bulk_modulus_GPa": 251}, "ground_state": {"method": "r²SCAN", "program": "dft", "energy_above_hull_meV_per_atom": 13, "band_gap_eV": 5.83, "magnetic_order": "none"}, "notes_on_the_results": {"notes": ["With 2% less and more volume (steps of 0.02 in ln V), and the shape and atoms relaxed, the pressure changes by +5.22 and −4.81 GPa, which is a bulk modulus of 251 GPa. Each 1% of volume changes a by 0.32% and c by 0.36%.", "The r²SCAN gap changes by +241 meV when squeezed and by −238 meV when stretched, so dE/d ln V is −11.96 eV and dE/dP is 47.7 meV per GPa.", "The least direct gap changes by +242 meV when squeezed and by −239 meV when stretched, so its dE/d ln V is −12.04 eV and its dE/dP is 48.0 meV per GPa."]}, "run_times": {"this_property": ["r²SCAN relaxation in a fixed cell, 5 runs (20 atoms, 256 k-points): from 6 s (1 step) to 14 s (5 steps) on 16 vCPUs (AMD EPYC), summing to 49 s.", "r²SCAN single point with band energies, 3 runs (20 atoms, 50 k-points, bands at 34 k-points): 8 to 9 s each on 4 vCPUs (AMD EPYC), summing to 25 s.", "Together these used 15 vCPU-minutes."]}}